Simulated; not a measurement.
{"series": "Core levels after a step on α-cristobalite SiO₂(101) with 4.9 single silanols per nm²: first a precursor of Si binds at O–H and loses NMe₂ as HNMe₂; and in this step the radical H takes a hydrogen from the grafted group's Me", "what_changes": "the rest of the precursor", "about": "These values are gathered from the members' own records, and the series may have further members that aren't given here. A pair of members is compared in the methods that have both. The methods disagree on it if two put it in opposite orders, each by more than any stated margin, and it's otherwise too close to tell if one is within that margin. Signs are counted likewise. A percentage is null where the mean size is within the margin. Agreement between methods doesn't show that they're right.", "quantities": [{"quantity": "Si 2p3/2 binding energy from the clean face's vacuum level, in eV", "methods_and_checks": ["Plane-wave PAW DFT in VASP 6.6.1, as the difference of total energies with and without a core hole, corrected on a surface for the hole's periodic images. Each functional takes the same structure, which r²SCAN+rVV10 in our DFT code relaxed, mostly from a learned potential's proposal. Each element's binding energies are tied to one measured line, so the functionals' agreement on their size shows little, and it's their changes between members that test them. The runs have a frozen core, and on our test molecules r²SCAN's 2p shifts of Al, Si, P and S were on average 6 to 7% larger than all-electron PySCF's, by up to 0.6 eV, and some metals' were off by as large a share or more. A small shift whose initial- and final-state parts nearly cancel can be off by a larger one. A member with unlike atoms of an element gives the sort that its note names. Unless the quantity names an element, that atom can be of another element from one member to the next, as the one that binds comes first. Outside metals each face has its own zero, its vacuum level, so a change of binding energy between faces includes that of their potentials, and spectra wouldn't show it as it stands. Members can differ in their site and coverage, and their own records have the known errors."], "members": [{"member": "SiMe₂(NMe₂)₂", "note": "2p3/2 of Si in C4H11NSi, bonded to N and 2 C, and to O of the surface; its sort is unchecked against measurements", "r²SCAN": 107.12, "HSE06": 107.18, "PBEsol": 107.03}, {"member": "SiMe₃(NMe₂)", "note": "2p3/2 of Si in C3H8Si, bonded to 3 C, and to O of the surface; its sort is unchecked against measurements", "r²SCAN": 106.67, "HSE06": 106.7, "PBEsol": 106.61}], "agreement": {"margin": 0.1, "all methods": {"on_each_member's_sign": {"agree": 2, "disagree": 0}, "on_each_pair's_order": {"agree": 1, "disagree": 0}}, "HSE06 against r²SCAN": {"on_each_member's_sign": {"agree": 2, "disagree": 0}, "on_each_pair's_order": {"agree": 1, "disagree": 0}, "mean_difference": 0.045, "mean_absolute_difference_as_percent_of_the_mean_size": 0.0, "mean_absolute_difference_in_changes_between_members_as_percent_of_their_mean_size": 6.7}, "PBEsol against r²SCAN": {"on_each_member's_sign": {"agree": 2, "disagree": 0}, "on_each_pair's_order": {"agree": 1, "disagree": 0}, "mean_difference": -0.075, "mean_absolute_difference_as_percent_of_the_mean_size": 0.1, "mean_absolute_difference_in_changes_between_members_as_percent_of_their_mean_size": 6.7}}}, {"quantity": "C 1s binding energy from the clean face's vacuum level, in eV", "methods_and_checks": ["Plane-wave PAW DFT in VASP 6.6.1, as the difference of total energies with and without a core hole, corrected on a surface for the hole's periodic images. Each functional takes the same structure, which r²SCAN+rVV10 in our DFT code relaxed, mostly from a learned potential's proposal. Each element's binding energies are tied to one measured line, so the functionals' agreement on their size shows little, and it's their changes between members that test them. The runs have a frozen core, and on our test molecules r²SCAN's 2p shifts of Al, Si, P and S were on average 6 to 7% larger than all-electron PySCF's, by up to 0.6 eV, and some metals' were off by as large a share or more. A small shift whose initial- and final-state parts nearly cancel can be off by a larger one. A member with unlike atoms of an element gives the sort that its note names. Unless the quantity names an element, that atom can be of another element from one member to the next, as the one that binds comes first. Outside metals each face has its own zero, its vacuum level, so a change of binding energy between faces includes that of their potentials, and spectra wouldn't show it as it stands. Members can differ in their site and coverage, and their own records have the known errors."], "members": [{"member": "SiMe₂(NMe₂)₂", "note": "1s of C in C4H11NSi, bonded to 3 H and N; its sort is unchecked against measurements", "r²SCAN": 291.21, "HSE06": 291.23, "PBEsol": 291.16}, {"member": "SiMe₃(NMe₂)", "note": "1s of C in C3H8Si, bonded to 3 H and Si; its sort is unchecked against measurements", "r²SCAN": 289.73, "HSE06": 289.77, "PBEsol": 289.76}], "agreement": {"margin": 0.1, "all methods": {"on_each_member's_sign": {"agree": 2, "disagree": 0}, "on_each_pair's_order": {"agree": 1, "disagree": 0}}, "HSE06 against r²SCAN": {"on_each_member's_sign": {"agree": 2, "disagree": 0}, "on_each_pair's_order": {"agree": 1, "disagree": 0}, "mean_difference": 0.03, "mean_absolute_difference_as_percent_of_the_mean_size": 0.0, "mean_absolute_difference_in_changes_between_members_as_percent_of_their_mean_size": 1.4}, "PBEsol against r²SCAN": {"on_each_member's_sign": {"agree": 2, "disagree": 0}, "on_each_pair's_order": {"agree": 1, "disagree": 0}, "mean_difference": -0.01, "mean_absolute_difference_as_percent_of_the_mean_size": 0.0, "mean_absolute_difference_in_changes_between_members_as_percent_of_their_mean_size": 5.4}}}, {"quantity": "shift from the substrate's own line, of a surface atom that the species has changed, in eV", "methods_and_checks": ["Plane-wave PAW DFT in VASP 6.6.1, as the difference of total energies with and without a core hole, corrected on a surface for the hole's periodic images. Each functional takes the same structure, which r²SCAN+rVV10 in our DFT code relaxed, mostly from a learned potential's proposal. Each element's binding energies are tied to one measured line, so the functionals' agreement on their size shows little, and it's their changes between members that test them. The runs have a frozen core, and on our test molecules r²SCAN's 2p shifts of Al, Si, P and S were on average 6 to 7% larger than all-electron PySCF's, by up to 0.6 eV, and some metals' were off by as large a share or more. A small shift whose initial- and final-state parts nearly cancel can be off by a larger one. A member with unlike atoms of an element gives the sort that its note names. Unless the quantity names an element, that atom can be of another element from one member to the next, as the one that binds comes first. Outside metals each face has its own zero, its vacuum level, so a change of binding energy between faces includes that of their potentials, and spectra wouldn't show it as it stands. Members can differ in their site and coverage, and their own records have the known errors."], "members": [{"member": "SiMe₂(NMe₂)₂", "note": "1s of surface O bonded to Si, and to Si of the species; its sort is unchecked against measurements", "r²SCAN": -0.25, "HSE06": -0.27, "PBEsol": -0.22}, {"member": "SiMe₃(NMe₂)", "note": "1s of surface O bonded to Si, and to Si of the species; its sort is unchecked against measurements", "r²SCAN": -0.48, "HSE06": -0.52, "PBEsol": -0.46}], "agreement": {"margin": 0.1, "all methods": {"on_each_member's_sign": {"agree": 2, "disagree": 0}, "on_each_pair's_order": {"agree": 1, "disagree": 0}}, "HSE06 against r²SCAN": {"on_each_member's_sign": {"agree": 2, "disagree": 0}, "on_each_pair's_order": {"agree": 1, "disagree": 0}, "mean_difference": -0.03, "mean_absolute_difference_as_percent_of_the_mean_size": 8.2, "mean_absolute_difference_in_changes_between_members_as_percent_of_their_mean_size": 8.7}, "PBEsol against r²SCAN": {"on_each_member's_sign": {"agree": 2, "disagree": 0}, "on_each_pair's_order": {"agree": 1, "disagree": 0}, "mean_difference": 0.025, "mean_absolute_difference_as_percent_of_the_mean_size": 6.8, "mean_absolute_difference_in_changes_between_members_as_percent_of_their_mean_size": 4.3}}}]}